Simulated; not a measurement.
{"formula": "MgHgSn2As4", "space_group": "I-4", "property": "point defect", "of": {"defect": "Mg on Sn's site", "site": ["Sn", "2d", 0, 0.5, 0.75]}, "method": {"name": "r²SCAN+rVV10 supercell at one k-point, searched from several starting structures in PBEsol, corrected for its size, and set against HSE06's band edges", "program": "VASP 6.6.1, with our DFT code for the band edges and the permittivity, and pydefect 0.10.1 for the correction"}, "notes": ["Charges from 0 to −2 were calculated, in a supercell of 48 atoms whose images lie 11.3 Å apart. There, at one mean-value k-point, away from Γ, VASP relaxed eleven defect structures with PBEsol, and then, with r²SCAN+rVV10, the best at each charge that the defect held. A relaxation stops, often at its first step in the second functional, once it is predicted to gain under 4 meV more in the first or 8 meV in the second, and that gain is counted. One that runs out of steps may have up to 50 meV left. The size correction (after Kumagai and Oba) uses a static permittivity of 15.8 to 17.1 by axis, from our DFT code's perturbation theory with r²SCAN. That functional gives this crystal a direct gap of only 0.19 eV, so the permittivity is a rough one, from a coarse k-mesh that avoids the points of high symmetry. Of two sites it is on the one that is lowest at a charge of −2, by 0.01 eV in PBEsol. Its other charges were started only there, and on another site its levels may differ.", "This Mg has no valence electron left to give once the defect's charge is −2, so at 0 the further holes are on the host's atoms. Only the nearest neighbours are listed, so longer bonds may be left out.", "The remaining notes are on the crystal's structure and ground state.", "The ground state's two gaps alone don't show whether spin–orbit coupling has inverted the bands."], "caution": "Some of these results are doubtful; see the notes after them.", "values": {"host_band_gap_eV": 0.46, "stable_charges": [0, -2], "further_charges_may_be_stable": true, "transition_levels": [{"charges": "0/-2", "above_valence_band_eV": 0.19, "below_conduction_band_eV": 0.27}], "formation_energy_with_fermi_level_at_valence_band_top_eV": {"0": 1.87, "-2": 2.25}, "formation_energy_with_fermi_level_in_mid_gap_eV": 1.8, "growth_for_these_energies": {"favours_the_defect": "most", "chemical_potentials_from_elements_at_0_K_eV": {"Mg": -1.39, "Sn": -0.16}, "in_equilibrium_with": ["the phases into which the crystal would decompose, in its place", "solid MgSnAs₂ from the Materials Project", "solid SnAs (structure by analogy)"]}}, "structure": {"cell": {"a": 6.095, "c": 11.921}, "sites": [["Mg", "2a", 0, 0, 0], ["Hg", "2c", 0, 0.5, 0.25], ["Sn", "2b", 0, 0, 0.5], ["Sn", "2d", 0, 0.5, 0.75], ["As", "8g", 0.2467, 0.2518, 0.8766]], "relaxed_in": "r²SCAN+rVV10", "starting_structure": "a calculated one from the Open Quantum Materials Database"}, "ground_state": {"method": "r²SCAN+rVV10", "program": "our DFT code", "energy_above_hull_meV_per_atom": 13, "magnetic_order": "none"}, "notes_on_the_results": {"notes": ["Aligned by the mean electrostatic potential, HSE06's valence-band top lies 0.15 eV below r²SCAN+rVV10's, and its conduction-band bottom 0.15 eV above r²SCAN+rVV10's, whose gap is 0.16 eV with the supercell's settings. These values leave out spin–orbit coupling, which narrows the ground state's gap by 0.09 eV. Unless it is said below, a deep level stays put while those edges move, so its depth changes by that edge's shift.", "The level (0/−2) takes more than one electron at once (negative U), and there the charge −1 lies 0.13 eV higher by a hydrogen-like estimate.", "At a charge of −2, it has 4 As at 2.56 Å, where Sn had 4 As at 2.61 Å. At a charge of 0, it has 4 As at 2.49 to 2.61 Å, where Sn had 4 As at 2.61 Å, and lies 0.6 Å off the site, and 2 As atoms have moved 0.8 to 0.9 Å off their sites, and two As have formed a bond of 2.56 Å.", "These energies put the crystal 13 meV per atom above its competing phases of other formulas, which is within the functional's error, so it is taken as level with them, which narrows the chemical potentials' range or fixes them.", "No run was made at a positive charge, since the search stops where PBEsol shows no level of the defect's own for more holes, so such a state isn't ruled out. That near the conduction-band bottom, and at so high a charge, (0/−2) may not lie in the gap at all, given the error of the correction for the cell's size.", "The remaining notes are on the crystal's structure and ground state.", "In r²SCAN+rVV10, a gap as narrow as this crystal's is often half the real one, or less."], "on_the_method": {"known_error": "This sort of defect wasn't checked systematically, but donors' levels deeper than 0.1 eV were 0.4 eV from measured ones on average, and anion vacancies' 0.6 eV; formation energies were 0.5 eV off for Schottky and Frenkel pairs, nearly all in halides, and a like calculation of neutral oxygen vacancies was 0.8 eV off."}}, "run_times": {"this_property": ["Our DFT code, r²SCAN single point, 2 runs (8 atoms): 10 s (4×4×4 k-mesh) and 21 s (200 k-points) on 4 vCPUs (Intel Xeon Platinum 8259CL).", "Our DFT code, r²SCAN single point with band energies, 3 runs (8 atoms, 5×5×5 k-mesh): from 15 s (bands at 3 k-points) to 30 s (bands at 97 k-points) on 4 vCPUs (Intel Xeon), summing to 62 s.", "Our DFT code, HSE06 single point (8 atoms, 75 k-points): 71 s on 16 vCPUs (AMD EPYC).", "Our DFT code, HSE06 single point with band energies (8 atoms, 75 k-points, bands at 3 k-points): 2.0 min on 16 vCPUs (AMD EPYC).", "Our DFT code, r²SCAN single point with band energies (8 atoms, 75 k-points, bands at 4 k-points): 12 s on 4 vCPUs (AMD EPYC).", "Our DFT code, r²SCAN DFPT permittivity and Born charges with their ground state (8 atoms, 4×4×4 k-mesh): 3.4 min on 16 vCPUs (AMD EPYC).", "Our DFT code, r²SCAN DFPT Γ-point phonons with their ground state (8 atoms, 4×4×4 k-mesh): 11 min on 16 vCPUs (AMD EPYC).", "pydefect, finite-size charge corrections, 9 runs: 2 to 4 s each on 4 vCPUs, summing to 26 s.", "Its runs, timed or not, include those on the perfect crystal, and any on an element, but not those behind its hull of competing phases."]}}